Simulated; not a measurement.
{"formula": "Sr2LaPaP4", "space_group": "P2/m", "property": "relaxed structure and formation energy", "method": {"name": "r²SCAN+rVV10", "program": "dft", "known_error": "On compounds of Pa to Cm in our tests, with or without rVV10, it missed over 50 measured formation enthalpies by 0.07 to 0.08 eV per atom and 147 volumes by 2.2% on average. Its competing phases and elements may have used any of our builds. Put on one zero, their energies agreed within 0.13 meV per atom in nine of ten, but about one magnetic run in fifty ended in another state."}, "notes": ["A learned potential took the relaxation's first steps, and DFT finished it. No distortion of lower symmetry was looked for, except any that an order of spins or orbitals brings, so the crystal may be unstable against one.", "The values with spin–orbit coupling rest on a further run, with no atom moved. All the others leave it out. With Pa to Cm we haven't tested the coupling's effect on the formation energy against measurement, and it can differ much between functionals and between programs.", "The hull is built from a list of measured and predicted phases of these elements, in the same method. Most of those were relaxed by a learned potential and then loosely by DFT, which in a few left the potential's cell as it was.", "In our tests the cohesive energies of Th to Cm missed by up to 1 eV per atom.", "A label such as Sr1 counts that element's sites, in the structure's order.", "Our list of phases has no other structure of this formula, so none was compared.", "Few compounds of Pa have been made, so a missing competing phase is likelier than usual.", "Protactinium has no stable isotope, so this crystal is radioactive."], "caution": "Some of these results are doubtful; see the notes after them.", "structure": {"cell": {"a": 7.333, "b": 4.234, "c": 7.359, "beta": 109.23}, "sites": [["Sr", "1a", 0, 0, 0], ["Sr", "1e", 0.5, 0.5, 0], ["La", "1f", 0, 0.5, 0.5], ["Pa", "1g", 0.5, 0, 0.5], ["P", "2m", 0.2624, 0, 0.7228], ["P", "2n", 0.2766, 0.5, 0.2822]], "relaxed_in": "r²SCAN+rVV10", "before_relaxation": {"source": "a calculated one from the Alexandria database", "space_group": "P2/m", "cell": {"a": 7.356, "b": 4.25, "c": 7.381, "beta": 109.29}, "sites": [["Sr", "1a", 0, 0, 0], ["Sr", "1e", 0.5, 0.5, 0], ["La", "1f", 0, 0.5, 0.5], ["Pa", "1g", 0.5, 0, 0.5], ["P", "2m", 0.2616, 0, 0.7214], ["P", "2n", 0.2773, 0.5, 0.2841]]}}, "values": {"formation_energy_eV_per_atom": -1.522, "energy_above_hull_meV_per_atom": 17, "cohesive_energy_eV_per_atom": 5.17, "band_gap_eV": 0.53, "gap_is_direct": false, "least_direct_gap_eV": 0.65, "density_g_per_cm3": 5.15, "volume_Å3_per_atom": 26.97, "magnetic_order": "none", "formation_energy_with_spin_orbit_eV_per_atom": -1.531, "band_gap_with_spin_orbit_eV": 0.52, "least_direct_gap_with_spin_orbit_eV": 0.6, "dimensions_of_bonding": 3, "is_polar": false, "nearest_neighbours_Å": {"Pa–P": 2.76, "La–P": 2.97, "Sr–P": 3.04}, "neighbours": {"Sr1": "6 P (4 at 3.18 and 2 at 3.23 Å) [SrP₆ octahedron, angles 83 to 97°]", "Sr2": "6 P (2 at 3.04 and 4 at 3.06 Å) [SrP₆ octahedron, angles 82 to 98°]", "La": "6 P at 2.97 Å [LaP₆ octahedron, angles 82 to 98°]", "Pa": "6 P (2 at 2.76 and 4 at 2.83 Å) [PaP₆ octahedron, angles 83 to 97°]", "P1": "1 Pa at 2.76 Å, 2 La at 2.97 Å and 3 Sr (2 at 3.06 and 1 at 3.23 Å)", "P2": "2 Pa at 2.83 Å, 1 La at 2.97 Å and 3 Sr (1 at 3.04 and 2 at 3.18 Å)"}, "lowest_mixture_of_other_formulas": [{"formula": "Sr2PaP3", "space_group": "C2/m", "share_of_atoms": 0.75, "formation_energy_eV_per_atom": -1.445, "structure_is_from": "Alexandria"}, {"formula": "LaP", "space_group": "Fm-3m", "share_of_atoms": 0.25, "formation_energy_eV_per_atom": -1.819, "structure_is_from": "the Materials Project"}], "energy_above_that_mixture_meV_per_atom": 17}, "notes_on_the_results": {"notes": ["With a gap as narrow as this crystal's, r²SCAN+rVV10 can put the wrong valley lowest, as it does in Ge.", "Through its 6 P, Sr1 shares edges with 6 Sr, 4 La and 2 Pa, and corners with 6 Pa. Through its 6 P, Sr2 shares edges with 6 Sr, 2 La and 4 Pa, and corners with 6 La. Through its 6 P, La shares edges with 6 Sr, 2 La and 4 Pa, and corners with 6 Sr. Through its 6 P, Pa shares edges with 6 Sr, 4 La and 2 Pa, and corners with 6 Sr.", "The formation energy is relative to fcc Sr (ferromagnetic in r²SCAN+rVV10, unlike the real metal; the moments lower that metal by about 8 meV per Sr atom), double hcp La, tetragonal Pa and black P (measured enthalpies usually start from red P or else from white P, which lies higher).", "No moments survive from a start with parallel spins.", "The band gap is indirect, from the zone-boundary point k = (0.5, 0, −0.5) to Γ. The least direct gap lies at Γ. Here k is in the reciprocal axes of the conventional cell.", "Spin–orbit coupling changes the gap by at most a third, and on average narrows the direct gaps by under a third of the least one, so the bands are taken not to be inverted by it.", "At its size, the gap in r²SCAN+rVV10 is typically 20 to 40% too narrow, by our tests, and can be under half the real one."]}, "run_times": {"relaxation_and_ground_state": ["The learned potential PET-MAD, first guess at the structure, which DFT may not use (8 atoms): 11 s on 4 vCPUs (Intel Xeon).", "r²SCAN+rVV10 single point, 3 runs (8 atoms): from 11 s (54 k-points) to 17 s (48 k-points, spin-polarised) on 4 vCPUs (Intel Xeon), summing to 41 s.", "r²SCAN+rVV10 single point (8 atoms, 256 k-points): 13 s on 16 vCPUs (Intel Xeon).", "r²SCAN+rVV10 relaxation (8 atoms, 100 k-points, 5 steps): 13 s on 16 vCPUs (Intel Xeon).", "r²SCAN+rVV10 single point with band energies (8 atoms, 120 k-points, bands at 185 k-points): 8 s on 16 vCPUs (Intel Xeon).", "r²SCAN+rVV10 single point with band energies (8 atoms, 120 k-points, bands at 10 k-points): 12 s on 4 vCPUs (Intel Xeon).", "r²SCAN+rVV10+SOC single point with band energies, 2 runs (8 atoms, 54 k-points): 8 s (bands at 12 k-points) and 16 s (with a search for the band edges over many further k-points) on 16 vCPUs (Intel Xeon).", "Together these used 20 vCPU-minutes."]}}